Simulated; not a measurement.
{"formula": "MnSc2S4", "space_group": "Fd-3m", "property": "shifts of the vibrations at Γ with pressure", "method": {"name": "harmonic modes at Γ, from force constants by displacements in r²SCAN, in cells with 2% less and more volume, with the shape and atoms relaxed, in the same magnetic order", "program": "The DFT code, with our own scripts for the modes and their slopes", "known_error": "We haven't tested a magnet's slopes against measurement, but in 14 insulators without moments, half of 62 measured slopes, all under 10 cm⁻¹ per GPa, were met within 0.4."}, "notes": ["A Grüneisen parameter is −d ln ν/d ln V, and a slope is that times the frequency over the bulk modulus, both at zero pressure and 0 K.", "In our tests, two codes' Grüneisen parameters differed by up to 0.15 for lines above 170 cm⁻¹, and mostly by up to 0.4 for those from 90 to 150, and none under 90 was compared. For a line near 90 cm⁻¹ that pressure softens fast, they were −5.9 and −4.4.", "Polar modes are taken at their transverse frequencies.", "The magnetic order lowers the symmetry, and so splits some lines. Their means are given.", "The remaining notes are on the crystal's structure and ground state.", "r²SCAN can choose the wrong magnetic order, or give one to a crystal that really has none."], "caution": "The crystal's structure or ground state is in some doubt; see the notes after the results.", "values": {"highest_mode_slope_cm-1_per_GPa": 7.3, "highest_mode_gruneisen_parameter": 1.54, "least_gruneisen_parameter_of_modes_from_50_cm-1": -1.0, "modes": [{"frequency_cm-1": 96, "symmetry": "T2u", "allowed_in": "neither Raman nor infrared", "gruneisen_parameter": -1.0, "slope_cm-1_per_GPa": -1.2, "kinetic_energy_and_motion": "Sc 60%, S 40%"}, {"frequency_cm-1": 118, "symmetry": "T1u", "allowed_in": "infrared", "gruneisen_parameter": -0.1, "slope_cm-1_per_GPa": -0.1, "kinetic_energy_and_motion": "Mn 43%, S 31%, Sc 25%"}, {"frequency_cm-1": 140, "symmetry": "T2g", "allowed_in": "Raman", "gruneisen_parameter": 0.9, "slope_cm-1_per_GPa": 1.6, "kinetic_energy_and_motion": "Mn 83%, S 17%"}, {"frequency_cm-1": 150, "symmetry": "Eu", "allowed_in": "neither Raman nor infrared", "gruneisen_parameter": 0.0, "slope_cm-1_per_GPa": 0.1, "kinetic_energy_and_motion": "Sc 78%, S 22%"}, {"frequency_cm-1": 203, "symmetry": "T1g", "allowed_in": "neither Raman nor infrared", "gruneisen_parameter": 1.17, "slope_cm-1_per_GPa": 3.1, "kinetic_energy_and_motion": "S 100%"}, {"frequency_cm-1": 211, "symmetry": "Eg", "allowed_in": "Raman", "gruneisen_parameter": 1.05, "slope_cm-1_per_GPa": 2.9, "kinetic_energy_and_motion": "S 100%"}, {"frequency_cm-1": 231, "symmetry": "T1u", "allowed_in": "infrared", "gruneisen_parameter": 1.87, "slope_cm-1_per_GPa": 5.7, "kinetic_energy_and_motion": "Sc 56%, S 43%; stretches Sc–S"}, {"frequency_cm-1": 239, "symmetry": "T2u", "allowed_in": "neither Raman nor infrared", "gruneisen_parameter": 1.95, "slope_cm-1_per_GPa": 6.1, "kinetic_energy_and_motion": "S 60%, Sc 40%; stretches Sc–S"}, {"frequency_cm-1": 258, "symmetry": "T1u", "allowed_in": "infrared", "gruneisen_parameter": 1.73, "slope_cm-1_per_GPa": 5.8, "kinetic_energy_and_motion": "Mn 36%, Sc 34%, S 30%; stretches Mn–S"}, {"frequency_cm-1": 265, "symmetry": "T2g", "allowed_in": "Raman", "gruneisen_parameter": 1.21, "slope_cm-1_per_GPa": 4.2, "kinetic_energy_and_motion": "S 94%"}, {"frequency_cm-1": 266, "symmetry": "Eu", "allowed_in": "neither Raman nor infrared", "gruneisen_parameter": 1.77, "slope_cm-1_per_GPa": 6.1, "kinetic_energy_and_motion": "S 78%, Sc 22%; stretches Sc–S"}, {"frequency_cm-1": 285, "symmetry": "A2u", "allowed_in": "neither Raman nor infrared", "gruneisen_parameter": 0.65, "slope_cm-1_per_GPa": 2.4, "kinetic_energy_and_motion": "Sc 51%, S 49%"}, {"frequency_cm-1": 316, "symmetry": "T2g", "allowed_in": "Raman", "gruneisen_parameter": 1.81, "slope_cm-1_per_GPa": 7.5, "kinetic_energy_and_motion": "S 89%; stretches Mn–S and Sc–S"}, {"frequency_cm-1": 338, "symmetry": "T1u", "allowed_in": "infrared", "gruneisen_parameter": 1.52, "slope_cm-1_per_GPa": 6.7, "kinetic_energy_and_motion": "Sc 51%, S 48%; stretches Sc–S"}, {"frequency_cm-1": 353, "symmetry": "A1g", "allowed_in": "Raman", "gruneisen_parameter": 1.25, "slope_cm-1_per_GPa": 5.8, "kinetic_energy_and_motion": "S 100%; stretches Mn–S and Sc–S"}, {"frequency_cm-1": 363, "symmetry": "A2u", "allowed_in": "neither Raman nor infrared", "gruneisen_parameter": 1.54, "slope_cm-1_per_GPa": 7.3, "kinetic_energy_and_motion": "S 51%, Sc 49%; stretches Sc–S"}], "bulk_modulus_GPa": 76}, "structure": {"origin_choice": 2, "cell": {"a": 10.605}, "sites": [["Mn", "8a", 0.125, 0.125, 0.125], ["Sc", "16d", 0.5, 0.5, 0.5], ["S", "32e", 0.2566, 0.2566, 0.2566]], "relaxed_in": "r²SCAN", "starting_structure": "a measured one from the Crystallography Open Database"}, "ground_state": {"method": "r²SCAN", "program": "dft", "energy_above_hull_meV_per_atom": 0, "magnetic_order": "antiferromagnetic"}, "notes_on_the_results": {"notes": ["A separate calculation of its harmonic spectrum, by frozen waves, found no imaginary mode at its own wavevectors.", "The remaining notes are on the crystal's structure and ground state.", "Without a U, the gap in r²SCAN of a compound with moments on an open d shell can be several times too narrow."]}, "run_times": {"this_property": ["r²SCAN relaxation in a fixed cell, 8 runs (28 atoms, 64 k-points, spin-polarised): from 29 s (2 steps) to 88 s (3 steps) on 16 vCPUs, summing to 6.5 min.", "r²SCAN finite-difference Γ-point phonons with their ground state, 3 runs (28 atoms, 36 k-points, spin-polarised): 11 to 12 min each on 16 vCPUs (AMD EPYC), summing to 33 min.", "Together these used 11 vCPU-hours."]}}